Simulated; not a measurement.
{"formula": "La3NbO4S3", "space_group": "Pna2_1", "property": "relaxed structure and formation energy", "method": {"name": "r²SCAN", "program": "dft", "known_error": "On oxides and halides in our tests, it missed measured formation enthalpies by 0.07 eV per atom and volumes by 1% on average. Its competing phases and elements may have used any of our builds. Put on one zero, their energies agreed within 0.13 meV per atom in nine of ten, but about one magnetic run in fifty ended in another state."}, "notes": ["A learned potential took the relaxation's first steps, and DFT finished it. No distortion of lower symmetry was looked for, except any that an order of spins or orbitals brings, so the crystal may be unstable against one.", "The hull is built from a list of measured and predicted phases of these elements, in the same method. Most of those were relaxed by a learned potential and then loosely by DFT, which in a few left the potential's cell as it was.", "In our tests the cohesive energies of 22 transition metals missed by 0.4 eV per atom on average, and a compound carries its elements' errors in proportion.", "A label such as La1 counts that element's sites, in the structure's order.", "Our list of phases has no other structure of this formula, so none was compared.", "The gap in r²SCAN is typically 20 to 30% too narrow, by our tests."], "structure": {"cell": {"a": 6.894, "b": 14.616, "c": 7.939}, "sites": [["La", "4a", 0.2201, 0.156, 0], ["La", "4a", 0.2247, 0.9173, 0.2443], ["La", "4a", 0.2319, 0.1664, 0.486], ["Nb", "4a", 0.1724, 0.9258, 0.7578], ["O", "4a", 0.1155, 0.8652, 0.9656], ["O", "4a", 0.126, 0.8883, 0.5311], ["O", "4a", 0.129, 0.0736, 0.2543], ["O", "4a", 0.1414, 0.0565, 0.7387], ["S", "4a", 0.0005, 0.731, 0.2522], ["S", "4a", 0.0351, 0.4903, 0.4595], ["S", "4a", 0.0561, 0.2997, 0.2334]], "relaxed_in": "r²SCAN", "before_relaxation": {"source": "a guess, made by putting other elements into another crystal's structure, and relaxing or resizing it with learned potentials", "space_group": "Pna2_1", "cell": {"a": 6.878, "b": 14.608, "c": 7.916}, "sites": [["La", "4a", 0.2187, 0.1555, 0], ["La", "4a", 0.2269, 0.9181, 0.2448], ["La", "4a", 0.2311, 0.1674, 0.4855], ["Nb", "4a", 0.1749, 0.9259, 0.7586], ["O", "4a", 0.1163, 0.8642, 0.967], ["O", "4a", 0.1268, 0.8897, 0.5312], ["O", "4a", 0.1294, 0.074, 0.2559], ["O", "4a", 0.1402, 0.0566, 0.7399], ["S", "4a", 0.0007, 0.7306, 0.2528], ["S", "4a", 0.0361, 0.4901, 0.4589], ["S", "4a", 0.0548, 0.3006, 0.2326]]}}, "values": {"formation_energy_eV_per_atom": -3.022, "energy_above_hull_meV_per_atom": 0, "cohesive_energy_eV_per_atom": 6.52, "band_gap_eV": 2.82, "gap_is_direct": true, "least_direct_gap_eV": 2.82, "density_g_per_cm3": 5.56, "volume_Å3_per_atom": 18.18, "magnetic_order": "none", "dimensions_of_bonding": 3, "is_polar": true, "nearest_neighbours_Å": {"Nb–O": 1.91, "La–O": 2.38, "Nb–S": 2.63, "La–S": 2.88}, "neighbours": {"La1": "3 O (1 at 2.43, 1 at 2.48 and 1 at 2.59 Å) and 5 S at 2.96 to 3.04 Å", "La2": "4 O at 2.38 to 2.55 Å and 4 S at 2.88 to 3.13 Å", "La3": "4 O (3 at 2.39 to 2.65 and 1 at 3.09 Å) and 5 S at 2.96 to 3.11 Å", "Nb": "4 O (2 at 1.91, 1 at 1.93 and 1 at 2.08 Å) and 2 S at 2.63 and 2.74 Å [distorted NbO₄S₂ trigonal prism]", "O1": "1 Nb at 1.91 Å and 3 La (1 at 2.44, 1 at 2.46 and 1 at 3.09 Å)", "O2": "1 Nb at 1.91 Å and 2 La at 2.41 and 2.48 Å", "O3 and O4": "1 Nb at 1.93 to 2.08 Å and 3 La at 2.38 to 2.65 Å", "S1": "6 La at 2.88 to 3.13 Å", "S2 and S3": "1 Nb at 2.63 to 2.74 Å and 4 La at 2.97 to 3.11 Å"}, "shortest_distances_of_other_pairs_Å": {"La–Nb": 3.57, "La–La": 3.83}, "lowest_mixture_of_other_formulas": [{"formula": "LaNbO4", "space_group": "C2/c", "share_of_atoms": 0.464, "formation_energy_eV_per_atom": -3.424, "structure_is_from": "the Materials Project"}, {"formula": "La10OS14", "space_group": "I4_1/acd", "share_of_atoms": 0.452, "formation_energy_eV_per_atom": -2.622, "structure_is_from": "the Materials Project"}, {"formula": "La2Nb3O8S2", "space_group": "Pnnm", "share_of_atoms": 0.068, "formation_energy_eV_per_atom": -2.998, "structure_is_from": "the Materials Project"}, {"formula": "La10S19", "space_group": "P4_2/n", "share_of_atoms": 0.016, "formation_energy_eV_per_atom": -2.214, "structure_is_from": "the Materials Project"}], "energy_above_that_mixture_meV_per_atom": -9}, "notes_on_the_results": {"notes": ["Through its 3 O and 5 S, La1 shares faces with 3 La, edges with 5 La and 2 Nb, and corners with 5 La and 2 Nb. Through its 4 O and 4 S, La2 shares faces with 3 La, edges with 5 La and 2 Nb, and corners with 4 La and 2 Nb. Through its 4 O and 5 S, La3 shares faces with 6 La, edges with 2 La and 3 Nb, and corners with 5 La and 1 Nb. Through its 4 O and 2 S, Nb shares edges with 7 La, and corners with 5 La.", "The formation energy is relative to double hcp La, bcc Nb, O₂ molecules and orthorhombic S₈.", "The relaxed crystal is itself among the listed phases, one built by analogy with a form of Sm₃NbO₄S₃.", "No moments survive from a start with parallel spins.", "The band gap is direct, at Γ."]}, "run_times": {"relaxation_and_ground_state": ["The learned potential PET-MAD, first guess at the structure, which DFT may not use (44 atoms): 14 s on 4 vCPUs (Intel Xeon).", "r²SCAN single point, 2 runs (44 atoms): 26 s (48 k-points) and 30 s (18 k-points, spin-polarised) on 16 vCPUs (AMD EPYC).", "r²SCAN relaxation (44 atoms, 18 k-points, 7 steps): 33 s on 16 vCPUs (AMD EPYC).", "r²SCAN single point with band energies, 2 runs (44 atoms, 18 k-points): 25 s (bands at 15 k-points) and 32 s (bands at 22 k-points) on 16 vCPUs (AMD EPYC).", "Together these used 40 vCPU-minutes."]}}